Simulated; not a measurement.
{"formula": "ScGe2TaO8", "space_group": "I-4m2", "property": "surface energy and band edges", "of": {"face": "(3 1 0)", "terminations": ["O, with O at 0.82 Å, O at 1.12 Å, ScGe at 1.23 Å and O at 1.63 Å beneath it as cut", "O, with O at 0.76 Å, O at 0.96 Å, GeTa at 1.14 Å and O at 1.53 Å beneath it as cut"]}, "method": {"name": "r²SCAN on a slab", "program": "dft"}, "notes": ["The cut isn't flat, but goes round some atoms.", "The cut breaks 6.2 Sc–O (2.10 Å) and 6.2 Ta–O (2.03 Å) bonds per nm², for the two new faces together.", "The slab's two sides differ, so its energy and stress are their means, and any pair of numbers is in the order of the terminations.", "The slab is bare and stoichiometric. A learned potential (PET-OMat) chose its cut.", "The values leave out spin–orbit coupling.", "The remaining notes are on the crystal's structure and ground state.", "In a wide-gap oxide of Ti, V, Nb, Ta, Mo or W, the gap in r²SCAN is typically 0 to 15% below the measured edge of absorption, by our tests."], "caution": "Some of these results are doubtful; see the notes after them.", "values": {"mean_surface_energy_J_per_m2": null, "ionisation_energy_eV": null, "electron_affinity_eV": null}, "structure": {"cell": {"a": 6.572, "c": 6.209}, "sites": [["Sc", "2a", 0, 0, 0], ["Ge", "2b", 0, 0, 0.5], ["Ge", "2c", 0, 0.5, 0.25], ["Ta", "2d", 0, 0.5, 0.75], ["O", "8i", 0.1965, 0, 0.3125], ["O", "8i", 0.3163, 0, 0.9526]], "relaxed_in": "r²SCAN", "starting_structure": "a calculated one from the Alexandria database", "slab": {"atoms": 96, "thickness_A": 16.6, "surface_cell": {"a": 6.21, "b": 10.84, "gamma": 106.6}}}, "ground_state": {"method": "r²SCAN", "program": "dft", "energy_above_hull_meV_per_atom": 76, "magnetic_order": "none"}, "notes_on_the_results": {"notes": ["As cut, the slab has an electric field inside, from a polar cut or from charge that passes between its sides, and it wasn't relaxed. Another termination of this face needn't have one. Such a field tilts a slab's levels, and makes its energy depend on its thickness. So its figures are unreliable, and none is given as a value."], "on_the_method": {"known_error": "None applies, since it gives no value."}}, "run_times": {"this_property": ["The learned potential PET-OMat, first guess at the structure, which DFT may not use (12 atoms): 9 s on 4 vCPUs (Intel Xeon).", "The learned potential PET-OMat, screening and relaxations of candidate slabs, 5 runs (at most 128 atoms): from 98 s (1 face) to 9.2 min (13 faces) on 16 vCPUs (Intel Xeon), summing to 22 min.", "r²SCAN relaxation in a fixed cell, 6 runs (cell with vacuum): from 17 s (48 atoms, 9 k-points, 6 steps) to 92 s (60 atoms, 6 k-points, 6 steps) on 16 vCPUs, summing to 6.2 min.", "r²SCAN single point, 20 runs: from 10 s (60 atoms, 4 k-points, cell with vacuum) to 5.0 min (108 atoms, 40 k-points, cell with vacuum) on 16 vCPUs, summing to 27 min.", "r²SCAN single point, 6 runs: from 10 s (12 atoms, 128 k-points) to 47 s (48 atoms, 4 k-points, cell with vacuum) on 4 vCPUs (Intel Xeon), summing to 2.1 min.", "r²SCAN single point with band energies, 3 runs (cell with vacuum): from 74 s (96 atoms, 8 k-points, bands at 17 k-points) to 2.0 min (72 atoms, 16 k-points, bands at 16 k-points) on 16 vCPUs, summing to 5.0 min.", "r²SCAN single point with band energies, 2 runs (12 atoms, bands at 1 k-point): 20 s (32 k-points) and 21 s (4×4×4 k-mesh) on 4 vCPUs (Intel Xeon).", "HSE06 single point with band energies (12 atoms, 32 k-points, bands at 3 k-points): 15 s on 16 vCPUs (AMD EPYC).", "HSE06 single point, 3 runs (cell with vacuum): from 51 s (60 atoms, 4 k-points) to 77 s (48 atoms, 4 k-points) on 16 vCPUs, summing to 3.4 min.", "Together these used 17 vCPU-hours.", "These runs were for 5 cuts of its faces together."]}}